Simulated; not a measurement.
{"series": "Al0.75Sc0.25N with n Ga on cation sites, in a cell of 48 formula units, as a film at +1% strain", "what_changes": "the number n", "about": "These values are gathered from the members' own records, and the series may have further members that aren't given here. A pair of members is compared in the methods that have both. The methods disagree on it if two put it in opposite orders, each by more than any stated margin, and it's otherwise too close to tell if one is within that margin. Signs are counted likewise. A percentage is null where the mean size is within the margin. Agreement between methods doesn't show that they're right.", "quantities": [{"quantity": "the wurtzite phase's gap, in eV", "methods_and_checks": ["DFT, from structures that the learned potential PET-MAD proposed. Each semilocal functional has its own relaxations, and any other method is a single point on those of r²SCAN+rVV10. A film is a bulk cell, strained from its own composition's stress-free wurtzite phase. The gap counts a defect's level. The nearest checks against measurements follow. The HSE06 gap, against AlScN, AlBN, AlYN and ZnMgO films: 12% off on 13 values (mark 10%); the changes are 39% off; 7 of 8 go the right way. This missed our marks."], "members": [{"member": "n = 0 (Al36Sc12N48)", "r²SCAN+rVV10": 3.71, "r²SCAN": 3.75, "PBEsol": 3.2, "LDA": 3.15, "HSE06": 4.59}, {"member": "n = 4 (Al32Sc12Ga4N48)", "r²SCAN+rVV10": 3.73, "r²SCAN": 3.77, "PBEsol": 3.24, "LDA": 3.2, "HSE06": 4.61}, {"member": "n = 8 (Al28Sc12Ga8N48)", "r²SCAN+rVV10": 3.73, "r²SCAN": 3.76, "PBEsol": 3.25, "LDA": 3.22, "HSE06": 4.6}], "agreement": {"margin": 0.03, "all methods": {"on_each_member's_sign": {"agree": 3, "disagree": 0}, "on_each_pair's_order": {"agree": 0, "disagree": 0, "too_close_to_tell": 3}}, "r²SCAN against r²SCAN+rVV10": {"on_each_member's_sign": {"agree": 3, "disagree": 0}, "on_each_pair's_order": {"agree": 0, "disagree": 0, "too_close_to_tell": 3}, "mean_difference": 0.0367, "mean_absolute_difference_as_percent_of_the_mean_size": 1.0, "mean_absolute_difference_in_changes_between_members_as_percent_of_their_mean_size": null}, "PBEsol against r²SCAN+rVV10": {"on_each_member's_sign": {"agree": 3, "disagree": 0}, "on_each_pair's_order": {"agree": 0, "disagree": 0, "too_close_to_tell": 3}, "mean_difference": -0.493, "mean_absolute_difference_as_percent_of_the_mean_size": 13.2, "mean_absolute_difference_in_changes_between_members_as_percent_of_their_mean_size": null}, "LDA against r²SCAN+rVV10": {"on_each_member's_sign": {"agree": 3, "disagree": 0}, "on_each_pair's_order": {"agree": 0, "disagree": 0, "too_close_to_tell": 3}, "mean_difference": -0.533, "mean_absolute_difference_as_percent_of_the_mean_size": 14.3, "mean_absolute_difference_in_changes_between_members_as_percent_of_their_mean_size": null}, "HSE06 against r²SCAN+rVV10": {"on_each_member's_sign": {"agree": 3, "disagree": 0}, "on_each_pair's_order": {"agree": 0, "disagree": 0, "too_close_to_tell": 3}, "mean_difference": 0.877, "mean_absolute_difference_as_percent_of_the_mean_size": 23.5, "mean_absolute_difference_in_changes_between_members_as_percent_of_their_mean_size": null}}}, {"quantity": "the barrier to uniform reversal by the layered hexagonal structure, in meV per formula unit", "methods_and_checks": ["DFT, from structures that the learned potential PET-MAD proposed. Each semilocal functional has its own relaxations, and any other method is a single point on those of r²SCAN+rVV10. A film is a bulk cell, strained from its own composition's stress-free wurtzite phase. A barrier is its top over the starting state, so it leaves out the larger climb from any lower structure on the way. Barriers have no measured values. The nearest checks against measurements follow, for r²SCAN+rVV10. The steepest slope of a uniform reversal's energy against its polarisation, in stress-free cells, against alloy films' coercive fields: 4.0 times as large on 9 values (mark 50%). This missed our marks. In clamped AlScN it's 6 times. Films switch by nuclei and moving walls. That slope's relative changes, against those of coercive fields: the changes are 39% off; 12 of 14 go the right way. This met our marks."], "members": [{"member": "n = 0 (Al36Sc12N48)", "r²SCAN+rVV10": 215.5, "r²SCAN": 225.4, "PBEsol": 175.9, "LDA": 170.3, "HSE06": 214.1}, {"member": "n = 4 (Al32Sc12Ga4N48)", "r²SCAN+rVV10": 240.8, "r²SCAN": 250.2, "PBEsol": 203.0, "LDA": 200.1, "HSE06": 241.1}, {"member": "n = 8 (Al28Sc12Ga8N48)", "r²SCAN+rVV10": 265.8, "r²SCAN": 274.5, "PBEsol": 229.4, "LDA": 228.9, "HSE06": 267.1}], "agreement": {"margin": 2.0, "all methods": {"on_each_member's_sign": {"agree": 3, "disagree": 0}, "on_each_pair's_order": {"agree": 3, "disagree": 0}}, "r²SCAN against r²SCAN+rVV10": {"on_each_member's_sign": {"agree": 3, "disagree": 0}, "on_each_pair's_order": {"agree": 3, "disagree": 0}, "mean_difference": 9.33, "mean_absolute_difference_as_percent_of_the_mean_size": 3.9, "mean_absolute_difference_in_changes_between_members_as_percent_of_their_mean_size": 2.4}, "PBEsol against r²SCAN+rVV10": {"on_each_member's_sign": {"agree": 3, "disagree": 0}, "on_each_pair's_order": {"agree": 3, "disagree": 0}, "mean_difference": -37.9, "mean_absolute_difference_as_percent_of_the_mean_size": 15.8, "mean_absolute_difference_in_changes_between_members_as_percent_of_their_mean_size": 6.4}, "LDA against r²SCAN+rVV10": {"on_each_member's_sign": {"agree": 3, "disagree": 0}, "on_each_pair's_order": {"agree": 3, "disagree": 0}, "mean_difference": -40.9, "mean_absolute_difference_as_percent_of_the_mean_size": 17.0, "mean_absolute_difference_in_changes_between_members_as_percent_of_their_mean_size": 16.5}, "HSE06 against r²SCAN+rVV10": {"on_each_member's_sign": {"agree": 3, "disagree": 0}, "on_each_pair's_order": {"agree": 3, "disagree": 0}, "mean_difference": 0.0667, "mean_absolute_difference_as_percent_of_the_mean_size": 0.4, "mean_absolute_difference_in_changes_between_members_as_percent_of_their_mean_size": 5.4}}}, {"quantity": "the barrier on the lowest free path found, in meV per formula unit", "methods_and_checks": ["DFT, from structures that the learned potential PET-MAD proposed. Each semilocal functional has its own relaxations, and any other method is a single point on those of r²SCAN+rVV10. A film is a bulk cell, strained from its own composition's stress-free wurtzite phase. A barrier is its top over the starting state, so it leaves out the larger climb from any lower structure on the way. On a free path the rows of atoms needn't reverse in step, so its barrier depends on the cell's size. The main method is r²SCAN+rVV10. The other methods have only the saddle that is highest in the main one. Barriers have no measured values. The nearest checks against measurements follow, for r²SCAN+rVV10. The steepest slope of a uniform reversal's energy against its polarisation, in stress-free cells, against alloy films' coercive fields: 4.0 times as large on 9 values (mark 50%). This missed our marks. In clamped AlScN it's 6 times. Films switch by nuclei and moving walls. That slope's relative changes, against those of coercive fields: the changes are 39% off; 12 of 14 go the right way. This met our marks."], "members": [{"member": "n = 0 (Al36Sc12N48)", "r²SCAN+rVV10": 71.0, "r²SCAN": 69.3, "PBEsol": 67.4, "LDA": 69.2, "HSE06": 68.6}, {"member": "n = 4 (Al32Sc12Ga4N48)", "r²SCAN+rVV10": 71.0, "r²SCAN": 68.9, "PBEsol": 67.5, "LDA": 69.6, "HSE06": 68.5}, {"member": "n = 8 (Al28Sc12Ga8N48)", "r²SCAN+rVV10": 77.5, "r²SCAN": 74.9, "PBEsol": 73.9, "LDA": 76.5, "HSE06": 74.0}], "agreement": {"margin": 2.0, "all methods": {"on_each_member's_sign": {"agree": 3, "disagree": 0}, "on_each_pair's_order": {"agree": 2, "disagree": 0, "too_close_to_tell": 1}}, "r²SCAN against r²SCAN+rVV10": {"on_each_member's_sign": {"agree": 3, "disagree": 0}, "on_each_pair's_order": {"agree": 2, "disagree": 0, "too_close_to_tell": 1}, "mean_difference": -2.13, "mean_absolute_difference_as_percent_of_the_mean_size": 2.9, "mean_absolute_difference_in_changes_between_members_as_percent_of_their_mean_size": 13.8}, "PBEsol against r²SCAN+rVV10": {"on_each_member's_sign": {"agree": 3, "disagree": 0}, "on_each_pair's_order": {"agree": 2, "disagree": 0, "too_close_to_tell": 1}, "mean_difference": -3.57, "mean_absolute_difference_as_percent_of_the_mean_size": 4.9, "mean_absolute_difference_in_changes_between_members_as_percent_of_their_mean_size": 1.5}, "LDA against r²SCAN+rVV10": {"on_each_member's_sign": {"agree": 3, "disagree": 0}, "on_each_pair's_order": {"agree": 2, "disagree": 0, "too_close_to_tell": 1}, "mean_difference": -1.4, "mean_absolute_difference_as_percent_of_the_mean_size": 1.9, "mean_absolute_difference_in_changes_between_members_as_percent_of_their_mean_size": 12.3}, "HSE06 against r²SCAN+rVV10": {"on_each_member's_sign": {"agree": 3, "disagree": 0}, "on_each_pair's_order": {"agree": 2, "disagree": 0, "too_close_to_tell": 1}, "mean_difference": -2.8, "mean_absolute_difference_as_percent_of_the_mean_size": 3.8, "mean_absolute_difference_in_changes_between_members_as_percent_of_their_mean_size": 16.9}}}, {"quantity": "the polarisation that reverses by the layered hexagonal structure, in μC/cm²", "methods_and_checks": ["DFT, from structures that the learned potential PET-MAD proposed. Each semilocal functional has its own relaxations, and any other method is a single point on those of r²SCAN+rVV10. A film is a bulk cell, strained from its own composition's stress-free wurtzite phase. The nearest checks against measurements follow, for r²SCAN+rVV10. The polarisation, against the remanent one of AlScN, AlBN, AlYN, AlGdN, GaScN and ZnMgO films: 7% off on 15 values (mark 10%); the changes are 37% off; 6 of 6 go the right way. This met our marks."], "members": [{"member": "n = 0 (Al36Sc12N48)", "r²SCAN+rVV10": 110.6, "r²SCAN": 111.2, "PBEsol": 108.8, "LDA": 109.4}, {"member": "n = 4 (Al32Sc12Ga4N48)", "r²SCAN+rVV10": 112.1, "r²SCAN": 112.5, "PBEsol": 110.7, "LDA": 111.6}, {"member": "n = 8 (Al28Sc12Ga8N48)", "r²SCAN+rVV10": 113.3, "r²SCAN": 113.7, "PBEsol": 112.3, "LDA": 113.4}], "agreement": {"margin": 0.3, "all methods": {"on_each_member's_sign": {"agree": 3, "disagree": 0}, "on_each_pair's_order": {"agree": 3, "disagree": 0}}, "r²SCAN against r²SCAN+rVV10": {"on_each_member's_sign": {"agree": 3, "disagree": 0}, "on_each_pair's_order": {"agree": 3, "disagree": 0}, "mean_difference": 0.467, "mean_absolute_difference_as_percent_of_the_mean_size": 0.4, "mean_absolute_difference_in_changes_between_members_as_percent_of_their_mean_size": 7.4}, "PBEsol against r²SCAN+rVV10": {"on_each_member's_sign": {"agree": 3, "disagree": 0}, "on_each_pair's_order": {"agree": 3, "disagree": 0}, "mean_difference": -1.4, "mean_absolute_difference_as_percent_of_the_mean_size": 1.2, "mean_absolute_difference_in_changes_between_members_as_percent_of_their_mean_size": 29.6}, "LDA against r²SCAN+rVV10": {"on_each_member's_sign": {"agree": 3, "disagree": 0}, "on_each_pair's_order": {"agree": 3, "disagree": 0}, "mean_difference": -0.533, "mean_absolute_difference_as_percent_of_the_mean_size": 0.5, "mean_absolute_difference_in_changes_between_members_as_percent_of_their_mean_size": 48.1}}}]}